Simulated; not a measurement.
{"material": "amorphous SiO₂/largely crystalline HfO₂ with an oxide layer of 75% P and 25% Li", "family": "dipole layers between amorphous silica and largely crystalline hafnia", "design": {"dopant": "Li", "codopant": "P", "share": 75}, "added_cations_1e14_per_cm2": {"Li": 1.81, "P": 5.44}, "method": "Learned potentials made this structure. NEP89 quenched the two films, and PET-MAD relaxed them, and then, with every mass set to 25 u, melted the middle of the stack at 5000 K, held it at 3200 K for 4.5 ps, cooled it to 1400 K in 9 ps and then to 100 K, and relaxed it. r²SCAN at 500 eV (PAW, Γ point, dipole correction) then relaxed it for up to 12 steps, towards 0.12 eV/Å. Atoms tagged 0 stayed where the potentials put them, and those tagged 2 moved as one body. The undoped stacks' and crystalline oxides' values were calculated beforehand in the DFT code, with the same PAW files. A threshold shift is the vacuum step of a blank, which is the same stack with a layer of HfO₂, less this stack's. In trials with P alone, no chain of bonds joined the silica to the hafnia in 3 of 16 cells. The shift of such a cell is that of two separate faces with the oxide between them, and not of a bonded gate stack.", "check_against_measurements": "This method missed its check: for six elements, differences between mean shifts were 0.32 V off, where 0.25 was allowed and predicting no change gives 0.44. That supports a large change's direction, and not its size. The other quantities are unchecked. No measured shift was compared for Li. No measured shift was compared for P.", "limits": "There is no silicon channel, gate metal or fixed charge, and the layer was put at the interface by hand. The potentials have no explicit long-range electrostatics. PET-MAD's energies favour large dipoles more than r²SCAN's do, so it probably exaggerates differences between layers. The slab's free faces can set its gap. The melt's height is fixed by an assumed volume for each oxide, which the added thickness mostly repeats.", "note": "This is one small glass. Its step scatters from glass to glass by 0.6 to 1.2 V, depending on the layer, so only the mean of many is a prediction. A state's shares are as the DFT code divides it among the atoms, and another division would give other shares.", "zero_of_the_shifts": "The blank only adds HfO₂ to HfO₂, which should shift nothing, yet its vacuum step lies 0.26 ± 0.05 V from that of the stack with no layer, for an unknown cause. So the zero of these shifts is unsure by about that much, and those from the blank were mostly more negative than the measured ones.", "threshold_shift_of_all_cells_V": {"mean": -0.681, "standard_error": 0.123, "cells": 127, "mean_from_the_stack_with_no_layer": -0.417}, "r2SCAN": {"vacuum_step_hafnia_less_silica_eV": -2.04, "slab_gap_eV": 3.675, "highest_filled_state_shares": {"O": 0.95, "Si": 0.03, "Hf": 0.0, "Li": 0.01, "P": 0.01}, "lowest_empty_state_shares": {"O": 0.45, "Si": 0.0, "Hf": 0.55, "Li": 0.0, "P": 0.0}, "threshold_shift_V": 1.074, "largest_force_left_eV_per_angstrom": 0.113, "dopants": {"Li": {"effective_coordination_number": 2.73, "oxygen_bond_angstrom": 1.86, "share_of_its_oxygens_on_Si": 0.17, "share_of_its_oxygens_on_Hf": 0.17}, "P": {"effective_coordination_number": 3.86, "oxygen_bond_angstrom": 1.531, "share_of_its_oxygens_on_Si": 0.14, "share_of_its_oxygens_on_Hf": 0.52}}, "Si_O_Si_bridges": 47, "oxygens_on_one_Si": 3, "O_O_bonds": 0}, "HSE06_on_that_structure": {"vacuum_step_hafnia_less_silica_eV": -2.147, "slab_gap_eV": 4.825}, "structure_from_the_learned_potentials": {"cell_angstrom": [10.5, 10.5, 30.0], "elements": "O Si Si Si O O O Si O O O O O O O Si O O Si Si O O Si O O Si O O Si O Si O Si O Si O O O Si O O O O O Si Si O O O Si O O O O Si O O Si O O O O O Si O Si O Si Si Si O O O O Hf O O O Hf Hf O Hf O Hf Hf O O Hf O O O O Hf O O O O Hf Hf O O O Hf O O Hf O O O O Hf O Hf Hf O O Hf Hf Hf O O O O O O O O O Hf O O Hf Hf Hf Hf O O O O Hf O O O O Li P O O P O O O O O P P P O O O O Li O P O O O O", "tags": "000101011001010100111011011100010111100000010000100101010111101011000101121212111112222212121112122222221121222112121211212212111121221211222111111111111111111111111111", "positions_angstrom": [[7.743, 0.365, 5.763], [9.655, 6.299, 8.382], [7.18, 1.645, 6.638], [8.4, 6.54, 11.214], [1.966, 5.513, 5.965], [2.819, 3.858, 9.943], [10.245, 7.582, 7.597], [2.687, 9.39, 10.448], [2.427, 0.434, 10.91], [6.762, 8.245, 5.568], [7.498, 1.3, 8.216], [10.387, 0.181, 10.96], [8.402, 5.485, 7.731], [6.013, 9.434, 12.615], [0.429, 5.288, 8.303], [10.148, 0.083, 12.574], [3.124, 0.401, 6.989], [3.268, 7.054, 7.727], [1.788, 8.372, 12.902], [3.336, 3.996, 11.47], [7.065, 5.673, 10.964], [9.973, 4.476, 6.012], [5.479, 5.838, 11.212], [5.118, 6.98, 12.312], [5.882, 6.712, 7.556], [1.96, 5.416, 13.506], [7.982, 8.031, 11.56], [7.226, 10.177, 10.337], [1.796, 0.036, 7.859], [5.55, 1.588, 6.439], [4.544, 6.226, 8.314], [1.773, 8.318, 11.275], [3.195, 3.532, 8.406], [9.325, 6.609, 9.909], [1.316, 2.605, 12.97], [10.449, 1.539, 13.268], [7.44, 6.43, 14.047], [1.057, 1.199, 8.754], [6.973, 10.341, 8.765], [4.412, 6.795, 5.429], [4.245, 4.676, 7.932], [9.366, 8.758, 5.577], [4.045, 2.17, 8.514], [4.932, 4.342, 11.518], [7.913, 9.271, 6.158], [8.308, 4.665, 6.334], [7.144, 5.593, 5.53], [2.264, 9.379, 8.905], [2.946, 2.819, 12.507], [2.872, 6.86, 6.15], [5.365, 10.351, 8.407], [4.744, 6.393, 9.879], [7.734, 9.245, 7.806], [4.221, 9.015, 10.794], [6.051, 6.814, 5.944], [0.886, 2.548, 11.271], [7.751, 3.126, 6.308], [7.434, 9.506, 11.81], [0.641, 9.472, 13.286], [3.368, 8.77, 13.269], [1.448, 6.953, 13.624], [1.903, 3.441, 7.394], [9.261, 5.865, 12.437], [0.908, 4.65, 6.871], [2.689, 5.372, 12.077], [4.682, 8.544, 12.288], [0.64, 10.018, 6.888], [0.274, 8.526, 6.397], [4.538, 0.976, 7.557], [1.052, 1.197, 10.41], [1.712, 7.989, 5.759], [8.565, 10.246, 12.699], [0.945, 4.142, 13.537], [2.126, 5.808, 22.75], [10.072, 2.493, 20.378], [10.099, 2.313, 22.543], [1.918, 1.943, 14.534], [2.126, 9.309, 22.752], [5.334, 2.544, 20.322], [4.913, 5.897, 20.34], [6.101, 5.835, 18.831], [10.379, 5.749, 20.446], [3.186, 8.424, 16.906], [3.592, 9.307, 24.15], [6.256, 0.564, 23.048], [7.372, 2.316, 22.751], [4.844, 5.814, 22.566], [6.256, 7.562, 23.048], [1.081, 0.879, 16.752], [4.887, 0.561, 24.523], [7.68, 1.082, 14.808], [7.702, 4.064, 24.567], [10.091, 9.252, 20.457], [6.122, 4.196, 20.983], [8.342, 6.761, 16.811], [7.369, 9.314, 22.753], [6.985, 3.817, 17.232], [3.592, 2.307, 24.15], [8.849, 2.313, 24.131], [10.141, 7.563, 24.498], [7.701, 0.566, 24.566], [10.097, 5.812, 22.543], [3.591, 5.808, 24.148], [4.844, 9.313, 22.567], [0.675, 7.57, 20.949], [4.355, 9.92, 17.114], [2.444, 7.557, 24.566], [0.892, 0.41, 20.874], [2.444, 4.058, 24.566], [4.887, 7.559, 24.523], [1.012, 0.558, 23.031], [8.96, 6.688, 19.512], [2.003, 7.455, 18.138], [1.012, 4.058, 23.028], [5.727, 9.581, 18.64], [2.444, 0.557, 24.571], [7.977, 5.338, 18.413], [8.849, 5.812, 24.13], [2.406, 4.016, 18.577], [0.835, 3.996, 20.998], [10.142, 4.059, 24.499], [0.809, 9.01, 18.745], [10.139, 0.562, 24.498], [4.887, 4.061, 24.524], [5.838, 7.648, 20.946], [4.845, 2.314, 22.567], [7.086, 2.13, 19.53], [5.971, 9.877, 15.806], [4.699, 9.179, 20.362], [3.546, 7.511, 19.669], [2.127, 2.306, 22.752], [1.365, 0.467, 18.722], [1.011, 7.559, 23.028], [8.848, 9.312, 24.131], [7.463, 0.227, 19.16], [7.371, 5.813, 22.751], [3.253, 5.511, 17.264], [3.301, 10.46, 18.965], [7.702, 7.562, 24.565], [6.256, 4.063, 23.049], [10.097, 9.312, 22.543], [3.698, 4.165, 20.079], [1.182, 2.466, 19.081], [9.574, 0.749, 19.309], [8.839, 2.32, 14.087], [9.736, 6.181, 16.419], [5.719, 0.493, 20.848], [2.286, 3.061, 16.753], [2.145, 1.73, 15.998], [4.785, 3.899, 15.988], [0.46, 7.032, 16.775], [5.065, 6.422, 15.767], [8.188, 9.283, 20.257], [5.901, 1.669, 16.538], [4.057, 5.372, 15.927], [8.587, 5.51, 13.837], [6.983, 0.538, 15.965], [1.356, 5.662, 18.996], [7.858, 0.223, 17.179], [9.726, 4.857, 17.182], [4.762, 2.907, 18.262], [6.763, 7.149, 15.548], [3.445, 0.914, 16.175], [5.678, 3.133, 17.04], [9.067, 4.095, 19.779], [3.044, 5.199, 14.78], [9.785, 6.005, 14.866], [8.409, 4.054, 14.001]]}, "structure_after_r2SCAN": {"cell_angstrom": [10.5, 10.5, 30.0], "elements": "O Si Si Si O O O Si O O O O O O O Si O O Si Si O O Si O O Si O O Si O Si O Si O Si O O O Si O O O O O Si Si O O O Si O O O O Si O O Si O O O O O Si O Si O Si Si Si O O O O Hf O O O Hf Hf O Hf O Hf Hf O O Hf O O O O Hf O O O O Hf Hf O O O Hf O O Hf O O O O Hf O Hf Hf O O Hf Hf Hf O O O O O O O O O Hf O O Hf Hf Hf Hf O O O O Hf O O O O Li P O O P O O O O O P P P O O O O Li O P O O O O", "tags": "000101011001010100111011011100010111100000010000100101010111101011000101121212111112222212121112122222221121222112121211212212111121221211222111111111111111111111111111", "positions_angstrom": [[7.743, 0.365, 5.763], [9.655, 6.299, 8.382], [7.18, 1.645, 6.638], [8.307, 6.546, 11.188], [1.966, 5.513, 5.965], [2.777, 3.871, 9.928], [10.245, 7.582, 7.597], [2.627, 9.445, 10.453], [2.34, 0.481, 10.927], [6.762, 8.245, 5.568], [7.498, 1.3, 8.216], [10.292, 0.205, 10.905], [8.402, 5.485, 7.731], [5.94, 9.415, 12.641], [0.429, 5.288, 8.303], [10.04, 0.15, 12.512], [3.124, 0.401, 6.989], [3.268, 7.054, 7.727], [1.648, 8.461, 12.863], [3.205, 4.082, 11.471], [6.941, 5.748, 10.898], [9.973, 4.476, 6.012], [5.368, 5.887, 11.224], [4.998, 7.012, 12.333], [5.882, 6.712, 7.556], [1.664, 5.542, 13.376], [7.977, 8.038, 11.646], [7.178, 10.142, 10.343], [1.796, 0.036, 7.859], [5.55, 1.588, 6.439], [4.544, 6.226, 8.314], [1.67, 8.395, 11.246], [3.195, 3.532, 8.406], [9.275, 6.612, 9.911], [1.075, 2.731, 12.87], [10.247, 1.632, 13.157], [7.078, 6.061, 13.936], [1.057, 1.199, 8.754], [6.973, 10.341, 8.765], [4.412, 6.795, 5.429], [4.245, 4.676, 7.932], [9.366, 8.758, 5.577], [4.045, 2.17, 8.514], [4.801, 4.411, 11.579], [7.913, 9.271, 6.158], [8.308, 4.665, 6.334], [7.144, 5.593, 5.53], [2.264, 9.379, 8.905], [2.734, 2.934, 12.503], [2.872, 6.86, 6.15], [5.365, 10.351, 8.407], [4.65, 6.434, 9.883], [7.734, 9.245, 7.806], [4.148, 9.073, 10.828], [6.051, 6.814, 5.944], [0.736, 2.602, 11.175], [7.751, 3.126, 6.308], [7.355, 9.5, 11.826], [0.558, 9.607, 13.264], [3.237, 8.772, 13.276], [1.127, 7.063, 13.494], [1.903, 3.441, 7.394], [9.06, 5.776, 12.422], [0.908, 4.65, 6.871], [2.52, 5.474, 12.017], [4.575, 8.574, 12.312], [0.64, 10.018, 6.888], [0.274, 8.526, 6.397], [4.538, 0.976, 7.557], [0.973, 1.224, 10.384], [1.712, 7.989, 5.759], [8.46, 10.319, 12.695], [0.67, 4.267, 13.376], [1.332, 6.052, 22.709], [9.401, 2.699, 20.304], [9.305, 2.557, 22.502], [1.628, 2.13, 14.479], [1.333, 9.553, 22.712], [4.682, 2.755, 20.238], [4.26, 6.143, 20.255], [5.503, 6.032, 18.794], [9.68, 5.99, 20.401], [2.504, 8.634, 16.806], [2.798, 9.552, 24.109], [5.463, 0.809, 23.007], [6.578, 2.56, 22.71], [4.05, 6.058, 22.525], [5.463, 7.807, 23.008], [0.484, 1.133, 16.596], [4.093, 0.806, 24.482], [6.895, 1.161, 14.409], [6.909, 4.309, 24.526], [9.407, 9.497, 20.4], [5.413, 4.413, 20.944], [7.828, 6.804, 16.647], [6.575, 9.558, 22.712], [6.473, 3.999, 17.192], [2.798, 2.551, 24.109], [8.055, 2.557, 24.09], [9.347, 7.807, 24.457], [6.907, 0.81, 24.525], [9.304, 6.056, 22.502], [2.797, 6.052, 24.107], [4.05, 9.557, 22.526], [-0.052, 7.814, 20.921], [3.737, 10.062, 17.058], [1.65, 7.801, 24.526], [0.048, 0.701, 20.843], [1.65, 4.302, 24.525], [4.094, 7.803, 24.482], [0.218, 0.802, 22.99], [8.302, 6.948, 19.432], [1.362, 7.727, 18.111], [0.218, 4.302, 22.987], [5.118, 9.893, 18.572], [1.65, 0.802, 24.53], [7.371, 5.562, 18.336], [8.055, 6.056, 24.09], [1.683, 4.291, 18.501], [0.102, 4.214, 20.949], [9.349, 4.304, 24.458], [0.122, 9.245, 18.701], [9.346, 0.807, 24.458], [4.094, 4.306, 24.483], [5.134, 7.89, 20.901], [4.051, 2.559, 22.526], [6.498, 2.216, 19.555], [5.226, 10.128, 15.66], [4.032, 9.473, 20.291], [2.913, 7.712, 19.579], [1.333, 2.551, 22.711], [0.678, 0.704, 18.556], [0.218, 7.803, 22.987], [8.054, 9.556, 24.09], [6.966, 0.477, 18.832], [6.577, 6.057, 22.71], [2.68, 5.736, 17.233], [2.586, 10.559, 18.95], [6.908, 7.806, 24.524], [5.463, 4.308, 23.008], [9.303, 9.557, 22.502], [3.051, 4.366, 19.912], [0.569, 2.673, 19.055], [9.008, 1.006, 19.009], [8.344, 2.084, 13.679], [9.262, 6.242, 16.371], [4.818, 0.781, 20.873], [1.667, 3.322, 16.688], [1.627, 1.978, 15.957], [4.259, 4.161, 15.977], [-0.098, 7.199, 16.72], [4.569, 6.671, 15.822], [7.514, 9.632, 20.118], [5.37, 1.979, 16.247], [3.547, 5.621, 15.936], [8.349, 5.313, 13.764], [6.288, 0.749, 15.665], [0.721, 5.952, 19.016], [7.248, 0.446, 16.825], [9.28, 4.993, 17.249], [4.294, 3.016, 18.178], [6.318, 6.976, 15.276], [2.891, 1.183, 16.348], [5.159, 3.333, 16.953], [8.384, 4.324, 19.714], [2.617, 5.412, 14.744], [9.423, 5.946, 14.852], [8.347, 3.852, 13.916]]}, "run_times": ["melt and quench of 2 cells with the learned potential PET-MAD, 64 runs (168 atoms): 2,181 to 4,657 s each on 4 vCPUs (AMD EPYC, Intel Xeon).", "r²SCAN relaxation, 128 runs (168 atoms): 106 to 568 s each on 16 vCPUs (AMD EPYC, Intel Xeon).", "HSE06 single point, 4 runs (168 atoms): 390 to 736 s each on 16 vCPUs (AMD EPYC, Intel Xeon)."]}